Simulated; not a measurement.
{"formula": "Ba4PbO5", "space_group": "I4", "property": "band gap under pressure", "method": {"name": "r²SCAN, from cells of slightly less and more volume with the shape and atoms relaxed, at 0 K", "program": "dft", "known_error": "In our tests of r²SCAN on nine mostly stiff crystals without moments, the gap's dE/d ln V was on average 1.0 eV from the measured one and its dE/dP 7 meV per GPa, though a soft crystal's error per GPa can be many times that."}, "notes": ["The slopes leave out spin–orbit coupling, which can change them.", "The remaining notes are on the crystal's structure and ground state.", "The gap in r²SCAN is typically 20 to 30% too narrow, by our tests."], "caution": "Some of these results are doubtful; see the notes after them.", "values": {"gap_slope_with_pressure_meV_per_GPa": -33.0, "gap_slope_with_log_volume_eV": 2.27, "least_direct_gap_slope_with_log_volume_eV": 1.32, "hydrostatic_bulk_modulus_GPa": 68.7}, "structure": {"cell": {"a": 8.592, "c": 5.591}, "sites": [["Ba", "8c", 0.1034, 0.2981, 0], ["Pb", "2a", 0, 0, 0.4957], ["O", "2a", 0, 0, 0.1111], ["O", "8c", 0.0974, 0.3023, 0.4978]], "relaxed_in": "r²SCAN", "starting_structure": "a calculated one from the Alexandria database"}, "ground_state": {"method": "r²SCAN", "program": "dft", "energy_above_hull_meV_per_atom": 33, "band_gap_eV": 2.71, "band_gap_with_spin_orbit_eV": 2.71, "magnetic_order": "none"}, "notes_on_the_results": {"notes": ["With 2% less and more volume (steps of 0.02 in ln V), and the shape and atoms relaxed, the pressure changes by +1.44 and −1.31 GPa, which is a bulk modulus of 68.7 GPa. Each 1% of volume changes a by 0.32% and c by 0.36%.", "The r²SCAN gap changes by −49 meV when squeezed and by +42 meV when stretched, so dE/d ln V is 2.27 eV and dE/dP is −33.0 meV per GPa.", "The least direct gap changes by −28 meV when squeezed and by +24 meV when stretched, so its dE/d ln V is 1.32 eV and its dE/dP is −19.1 meV per GPa.", "Its elastic constants didn't settle whether the structure is mechanically stable, and these results are for it with its symmetry kept."]}, "run_times": {"this_property": ["r²SCAN relaxation in a fixed cell, 5 runs (10 atoms, 180 k-points): from 5 s (3 steps) to 19 s (6 steps) on 16 vCPUs, summing to 59 s.", "r²SCAN single point with band energies, 3 runs (10 atoms, 45 k-points): from 18 s (bands at 28 k-points) to 22 s (bands at 26 k-points) on 4 vCPUs (Intel Xeon), summing to 61 s.", "Together these used 20 vCPU-minutes."]}}